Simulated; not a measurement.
{"series": "Si3H8* → SiH3SiH2SiH2* + H* on TaSi₂(10-12)", "what_changes": "the layer that covers the face", "about": "These values are gathered from the members' own records, and the series may have further members that aren't given here. A pair of members is compared in the methods that have both. The methods disagree on it if two put it in opposite orders, each by more than any stated margin, and it's otherwise too close to tell if one is within that margin. Signs are counted likewise. A percentage is null where the mean size is within the margin. Agreement between methods doesn't show that they're right.", "quantities": [{"quantity": "the top above the free molecule, in eV", "methods_and_checks": ["Plane-wave PAW DFT. rev-vdW-DF2 made the structures and vibrations, from starts that learned potentials proposed, and r²SCAN+rVV10, optB88-vdW and RPBE are single points on those structures. optB88-vdW is close kin to rev-vdW-DF2, so their agreement shows little. RPBE has no dispersion, so it binds large fragments too weakly, to the slab and to each other. A star marks what is adsorbed. Energies are electronic, with no zero-point energy unless they say so. PET-MAD ran with D3 dispersion. A covered cell keeps its whole layer, and no barrier to getting through that is counted. Against 15 barriers of small molecules on Ru, Rh, Ir and NiAl, derived from measurements (three are those of functionals that match molecular beams, one of them RPBE), the mean absolute error was 0.41 eV (46% of the mean size) in rev-vdW-DF2, 0.50 (55%) in r²SCAN+rVV10, 0.35 (39%) in optB88-vdW and 0.16 (18%) in RPBE. On average rev-vdW-DF2 put the 7 from the gas 0.56 eV (77%) too low, the 5 splittings on the surface 0.29 eV (31%) too low and the 3 recombinations 0.28 eV (22%) too high. In rev-vdW-DF2, 29 differences between them of over 0.2 eV (0.87 on average) were 58% off, and 86% had the right sign. So rev-vdW-DF2 missed our pass mark (0.2 eV and 25%, with differences under 50% off and 85% right in sign). RPBE met it. Trends between faces are barely tested. No measured case had a halogen, a precursor or a large ligand, or was on Mo or a silicide. That check is of clean faces. Among spectators only two values were checked, water's binding among O on Ru and CO's barrier to burning among O on Rh (with 0.44 of a layer, against the measured 0.5), and the mean absolute error was 0.18 eV (20% of the mean size) in rev-vdW-DF2, 0.33 (37%) in r²SCAN+rVV10, 0.18 (21%) in optB88-vdW and 0.27 (30%) in RPBE. These are too few for a pass."], "members": [{"member": "N(CH3)2*, 6 in the cell, or 3.9 a nm²", "note": "Its own record lists doubts. ", "rev-vdW-DF2": 0.0, "r²SCAN+rVV10": -0.18, "optB88-vdW": 0.25, "RPBE": 2.33}, {"member": "I*, 10 in the cell, or 6.5 a nm²", "note": "On the lowest proposed path DFT found no saddle, and its start relaxed straight to the products. Its own record lists doubts.", "r²SCAN+rVV10": 1.43, "optB88-vdW": 1.63, "RPBE": 3.21}, {"member": "CH3O*, 12 in the cell, or 7.9 a nm²", "note": "Its own record lists doubts. ", "r²SCAN+rVV10": -0.57, "optB88-vdW": -0.03, "RPBE": 1.84}, {"member": "Cl*, 14 in the cell, or 9.2 a nm²", "note": "Its own record lists doubts. ", "rev-vdW-DF2": 0.53, "r²SCAN+rVV10": 0.7, "optB88-vdW": 0.58, "RPBE": 2.21}, {"member": "Si*, 18 in the cell, or 11.8 a nm²", "note": "Its own record lists doubts.", "rev-vdW-DF2": -0.15, "r²SCAN+rVV10": -0.15, "optB88-vdW": -0.18, "RPBE": 0.92}, {"member": "F*, 24 in the cell, or 15.7 a nm²", "note": "Its own record lists doubts. ", "rev-vdW-DF2": 0.4, "r²SCAN+rVV10": 0.39, "optB88-vdW": 0.16, "RPBE": 1.64}]}]}